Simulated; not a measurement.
{"formula": "Na2W2O7", "space_group": "Cmce", "property": "relaxed structure and ground state", "method": {"name": "r²SCAN+rVV10", "program": "dft", "spin_orbit_shift_from": {"band gap": "r²SCAN+rVV10+SOC", "formation energy": "r²SCAN+rVV10+SOC"}, "in_general": "The crystal is relaxed with density functional theory in a plane-wave PAW code, using r²SCAN+rVV10, with spin. That is r²SCAN, a meta-GGA functional, with the nonlocal rVV10 term for dispersion forces. DFT starts from a learned potential's guess (PET-MAD or PET-OMat) where that lies near the starting structure, and from the starting structure too where the guess goes far. A few collinear magnetic orders are tried wherever a moment survives, and the relaxation keeps the starting symmetry unless such an order lowers it. All this is at 0 K, for perfectly ordered crystals, without zero-point energy, spin–orbit coupling or a Hubbard U."}, "caution": "Some of these results are doubtful; see the notes after them.", "values": {"volume_Å3_per_atom": 14.05, "density_g_per_cm3": 5.65, "formation_energy_eV_per_atom": -2.349, "cohesive_energy_eV_per_atom": 5.89, "band_gap_eV": 4.34, "least_direct_gap_eV": 4.35, "formation_energy_with_spin_orbit_eV_per_atom": -2.339, "band_gap_with_spin_orbit_eV": 4.16, "magnetic_order": "none"}, "structure": {"cell": {"a": 7.198, "b": 11.777, "c": 14.581}, "sites": [["Na", "8d", 0.2525, 0, 0], ["Na", "8f", 0, 0.1711, 0.3431], ["W", "8e", 0.25, 0.4129, 0.25], ["W", "8f", 0, 0.2482, 0.5839], ["O", "8f", 0, 0.1219, 0.0259], ["O", "8f", 0, 0.1256, 0.7822], ["O", "8f", 0, 0.1386, 0.5011], ["O", "16g", 0.201, 0.0059, 0.3396], ["O", "16g", 0.2031, 0.2351, 0.6555]], "relaxed_in": "r²SCAN+rVV10", "starting_structure": "a measured one from the Crystallography Open Database", "before_relaxation": {"space_group": "Cmce", "cell": {"a": 7.216, "b": 11.899, "c": 14.716}, "sites": [["Na", "8d", 0.2493, 0, 0], ["Na", "8f", 0, 0.1741, 0.3443], ["W", "8e", 0.25, 0.4139, 0.25], ["W", "8f", 0, 0.2469, 0.5854], ["O", "8f", 0, 0.1245, 0.0289], ["O", "8f", 0, 0.1256, 0.7816], ["O", "8f", 0, 0.141, 0.5019], ["O", "16g", 0.1991, 0.0073, 0.3361], ["O", "16g", 0.2042, 0.2323, 0.6554]]}}, "measured": ["Measured at an unlisted temperature: a = 7.216 Å, b = 11.899 Å and c = 14.716 Å (Okada et al., Acta Crystallographica B 31, 1200, 1975; COD 2106575). The relaxed volume is 2.2% smaller. In the measured cell, the relaxed fractional coordinates put every atom within 0.06 Å of its measured place."], "notes_on_the_results": {"notes": ["Relaxed Na₂W₂O₇: space group Cmce, 44 atoms in the primitive cell, 14.05 Å³ per atom, 5.65 g/cm³", "Neighbours: Na1 has 6 O (2 at 2.35, 2 at 2.36 and 2 at 2.42 Å) [NaO₆ octahedron, angles 78 to 107°]. Na2 has 6 O at 2.34 to 2.55 Å. W1 has 6 O (2 at 1.74, 2 at 1.91 and 2 at 2.25 Å) [WO₆ octahedron, uneven bonds, angles 78 to 102°]. W2 has 4 O (1 at 1.75, 1 at 1.77 and 2 at 1.80 Å) [WO₄ tetrahedron]. O1 and O4 have 1 W at 1.74 to 1.75 Å and 2 Na at 2.35 to 2.43 Å. O2 has 2 W at 1.91 Å (140° apart) and 1 Na at 2.55 Å. O3 has 1 W at 1.77 Å and 3 Na (1 at 2.34 and 2 at 2.42 Å). O5 has 2 W at 1.80 and 2.25 Å and 1 Na at 2.41 Å. The shortest Na–Na distance is 3.53 Å, W–W 3.56 Å and Na–W 3.63 Å.", "Formation energy: −2.349 eV per atom, from bcc Na (space group Im-3m), bcc W (space group Im-3m) and O₂ molecules.", "Magnetism: no moments survive from a start with parallel spins.", "Band gap (r²SCAN+rVV10): 4.34 eV, indirect, from a point near k = (0.65, 0, 0) to a point near k = (0.49, 0.04, 0.39). At their nearest, the two edges' k-points lie 0.22 Å⁻¹ apart. The least direct gap is 4.35 eV, at a point near k = (0.5, 0, 0.11). Here k is in the reciprocal axes of the conventional cell.", "Band gap in r²SCAN+rVV10, with spin–orbit coupling: 4.16 eV, against 4.34 eV without it. The edges weren't searched for, so the gap with it may be narrower. With it the gap is direct, or nearly so.", "In r²SCAN+rVV10 the coupling raises the formation energy by 0.010 eV per atom, to −2.339."], "on_the_method": {"caveats": ["The edges weren't searched for, so the gap with spin–orbit coupling may be narrower. With it the gap is direct, or nearly so."]}}, "run_times": {"this_calculation": ["The learned potential PET-MAD, first guess at the structure, which DFT may not use (44 atoms): 14 s on 4 vCPUs (AMD EPYC).", "r²SCAN+rVV10 single point, 2 runs (44 atoms): 10 s (16 k-points, spin-polarised) and 39 s (64 k-points) on 16 vCPUs.", "r²SCAN+rVV10 single point (44 atoms, 16 k-points): 37 s on 4 vCPUs (Intel Xeon).", "r²SCAN+rVV10 relaxation (44 atoms, 16 k-points, 6 steps): 18 s on 16 vCPUs (AMD EPYC).", "r²SCAN+rVV10 single point with band energies, 2 runs (44 atoms, 16 k-points): 36 s (bands at 56 k-points) and 51 s (bands at 48 k-points) on 16 vCPUs.", "r²SCAN+rVV10+SOC single point with band energies (44 atoms, 16 k-points, bands at 12 k-points): 49 s on 16 vCPUs (AMD EPYC).", "Together these used 58 vCPU-minutes."]}}